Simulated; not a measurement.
{"formula": "Ba6Te5S", "space_group": "C2/m", "property": "large polarons", "method": {"name": "r²SCAN+rVV10, by Fröhlich's model and Feynman's solution of it, from the band masses, the Born charges and the vibrations at Γ, with the response to a field in r²SCAN", "program": "dft", "known_error": "In our tests on six simple semiconductors and halides, the electrons' coupling lay within 20% of the value that follows from measurements in five (listed by Devreese, arXiv:cond-mat/0004497) and was half of it in CuCl (whose measured phonon we took from memory), and holes, edges of d or f bands and compounds of Pb, Bi or Po weren't tested."}, "notes": ["Spin–orbit coupling is left out. Where an edge is made of the levels of Te, other than s levels, it can change that carrier's mass severalfold, and the other values change with the mass.", "Masses are in electron masses, at the polar phonons' energy from each band edge, and α is the Fröhlich coupling. The model leaves out short-range forces, which can trap a carrier whatever its α.", "Here k is in the reciprocal vectors of the cell that is given.", "The remaining notes are on the crystal's structure and ground state.", "The gap in r²SCAN+rVV10 is typically 20 to 30% too narrow, by our tests.", "With spin–orbit coupling a gap in r²SCAN+rVV10 is usually too narrow, so it needn't be nearer the real one than the gap without."], "caution": "Some of these results are doubtful; see the notes after them.", "structure": {"cell": {"a": 8.474, "b": 14.668, "c": 8.464, "beta": 109.52}, "sites": [["Ba", "4i", 0.263, 0, 0.7421], ["Ba", "8j", 0.2398, 0.3408, 0.7417], ["Te", "2a", 0, 0, 0], ["Te", "4g", 0, 0.3294, 0], ["Te", "4h", 0, 0.1662, 0.5], ["S", "2d", 0, 0.5, 0.5]], "relaxed_in": "r²SCAN+rVV10", "starting_structure": "a calculated one from the Alexandria database"}, "values": {"electron_frohlich_coupling": null, "electron_polaron_binding_meV": null, "electron_polaron_mass_m_e": null, "hole_frohlich_coupling": 2.3, "hole_polaron_binding_meV": 45, "hole_polaron_mass_m_e": 0.99, "mean_longitudinal_polar_phonon_meV": 19}, "ground_state": {"method": "r²SCAN+rVV10", "program": "dft", "energy_above_hull_meV_per_atom": 23, "magnetic_order": "none"}, "notes_on_the_results": {"notes": ["ε∞ is 5.27 and ε₀ is 12.1, and 1/ε∞ − 1/ε₀, as a mean over directions, is 0.107. The longitudinal polar modes that screen most lie between 16 and 22 meV.", "Electrons, at the zone-boundary point k = (0.5, 0.5, −0.5): the conductivity mass is 0.39, and α uses ⟨√m⟩² = 0.44. Summed over the polar modes, α is 1.91, and with a mean phonon of 19 meV the length √(ħ/2mω) is 21.5 Å. The polaron is bound by 37.1 meV, and its mass is 0.60. With the band's anisotropy, the coupling is taken to add to the polaron's mass as α = 2.16 would in a round band. By direction and band, the masses run from about 0.29 to 1.3 or more, so one mass stands for them only roughly. None of these numbers for the electrons counts as a value, since in r²SCAN+rVV10 another valley at the zone-boundary point k = (0, 1, 0), or a flat stretch of the band, lies within 0.05 eV of their edge, and the model leaves that out.", "Holes, at Γ: the conductivity mass is 0.62, and α uses ⟨√m⟩² = 0.63, over 3 bands. Summed over the polar modes, α is 2.30, and with a mean phonon of 19 meV the length √(ħ/2mω) is 17.8 Å. The polaron is bound by 45.0 meV, and its mass is 0.99. The bands' mixing, which is left out, would make the polaron heavier. By direction and band, the masses run from about 0.21 to 1.4 or more, so one mass stands for them only roughly."]}, "run_times": {"this_property": ["r²SCAN+rVV10 finite-difference Γ-point phonons with their ground state (12 atoms, 36 k-points): 2.7 min on 16 vCPUs (Intel Xeon).", "r²SCAN DFPT permittivity and Born charges with their ground state (12 atoms, 36 k-points, further k-points of its own for the field's response): 52 s on 16 vCPUs (AMD EPYC).", "r²SCAN+rVV10 single point with band energies, 3 runs (12 atoms, 3×3×3 k-mesh): from 9 s (bands at 22 k-points) to 40 s (bands at 105 k-points) on 16 vCPUs (Intel Xeon), summing to 86 s.", "r²SCAN+rVV10 single point with band energies (12 atoms, 3×3×3 k-mesh, bands at 5 k-points): 14 s on 4 vCPUs (Intel Xeon).", "Together these used 80 vCPU-minutes."]}}